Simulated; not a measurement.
{"formula": "Sr2LaInO", "space_group": "P4/mmm", "property": "electric field gradients and quadrupole couplings", "method": {"name": "r²SCAN+rVV10", "program": "dft", "known_error": "In our tests on 74 crystals, 83 quadrupole couplings of various elements lay typically 10% from the measured ones, and within 25% four times in five, though small ones can be far off."}, "notes": ["The gradients are for atoms at rest. Vzz is the tensor's principal value of largest size. A coupling is the size of eQVzz/h, for the isotope's tabulated quadrupole moment Q (Stone, IAEA, INDC(NDS)-0833, 2021).", "Spin–orbit coupling is left out, which can move the gradients at and beside In. In our tests it moved some heavy elements' by next to nothing, and Bi's in Bi₂Se₃ by over half."], "caution": "Some of these results are doubtful; see the notes after them.", "values": {"sites": {"Sr": {"Vzz_1e21_V_per_m2": -4.1, "asymmetry": 0.45, "isotope": "87Sr", "quadrupole_coupling_size_MHz": 30.2, "highest_NQR_line_MHz": 4.96}, "La": {"Vzz_1e21_V_per_m2": -7.03, "asymmetry": 0.0, "isotope": "139La", "quadrupole_coupling_size_MHz": 35.0, "highest_NQR_line_MHz": 7.51}, "In": {"Vzz_1e21_V_per_m2": -0.52, "asymmetry": 0.0, "Vzz_axis": "along c", "isotope": "115In", "quadrupole_coupling_size_MHz": 9.7, "highest_NQR_line_MHz": 1.62}, "O": {"Vzz_1e21_V_per_m2": 0.26, "asymmetry": 0.0, "isotope": "17O", "quadrupole_coupling_size_MHz": 0.162, "highest_NQR_line_MHz": 0.049}}}, "structure": {"cell": {"a": 5.118, "c": 5.146}, "sites": [["Sr", "2e", 0, 0.5, 0.5], ["La", "1a", 0, 0, 0], ["In", "1c", 0.5, 0.5, 0], ["O", "1b", 0, 0, 0.5]], "relaxed_in": "r²SCAN+rVV10", "starting_structure": "a calculated one from the Alexandria database"}, "ground_state": {"method": "r²SCAN+rVV10", "program": "dft", "energy_above_hull_meV_per_atom": 3, "magnetic_order": "none"}, "notes_on_the_results": {"notes": ["At In, a coarser mesh of k-points changes the gradient by 6%.", "By Löwdin's projections, In's p orbital along the axis of Vzz holds 0.90 electrons, and the two across it 0.84 each on average. These counts move charge from anions to cations, so they compare only between sites with like neighbours, and to about 0.03 electron. In our tests an imbalance of under 0.2 electron followed the gradient poorly.", "At Sr, La and O, a coarser mesh of k-points may change the gradient by up to a quarter, or by 0.04 × 10²¹ V/m² where it is small.", "The remaining notes are on the crystal's structure and ground state.", "The ground state's bands, in r²SCAN+rVV10, touch or overlap only slightly, and that functional can close a real gap."]}, "run_times": {"this_property": ["r²SCAN+rVV10 single point with electric field gradients (5 atoms, 2,816 k-points): 13 s on 16 vCPUs (AMD EPYC).", "r²SCAN+rVV10 single point with electric field gradients (5 atoms, 1,372 k-points): 22 s on 4 vCPUs (AMD EPYC).", "r²SCAN+rVV10 single point (5 atoms, 640 k-points): 20 s on 4 vCPUs (AMD EPYC).", "Together these used 6.3 vCPU-minutes."]}}